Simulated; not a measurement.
{"formula": "FeNi8Pd3", "space_group": "Pm", "property": "Bader charges", "method": {"name": "r²SCAN, with Bader's analysis of the density", "program": "our DFT code", "known_error": "In our tests on over 100 crystals, our DFT code's and VASP's mean charges of an element differed by 0.01 e in the median, and by about 0.3 e at most, in perchlorates, where our DFT code's match a calculation with all the electrons."}, "notes": ["Sites are numbered by element in the order of the structure's list, and are given only where an element's atoms differ by 0.05 e or more.", "A Bader charge is not an oxidation state: in a salt it's usually smaller, and in an alloy it also counts how the atoms share the space.", "Our own script averages the atoms' charges, and gives any maximum of the density on a bond between two like atoms of a non-metal or metalloid to those atoms.", "Electrons between the atoms, as in an electride, count as an atom's unless the density has a maximum there.", "The remaining notes are on the crystal's structure and ground state.", "r²SCAN puts the magnetic metals Cr, Fe and Co too low in energy beside many of their compounds, so one that has been made can seem unstable, most of all where that element is among its competing phases.", "r²SCAN can give a metal moments that are too large, or that the real one lacks, and can choose the wrong order."], "values": {"mean_charges_e": {"Fe": 0.59, "Ni": 0.04, "Pd": -0.31}, "charges_of_unlike_sites_e": {"Ni1": 0.03, "Ni2": 0.05, "Ni3": 0.12, "Ni4": 0.07, "Ni5": 0.09, "Ni6": -0.1, "Ni7": 0.09, "Ni8": -0.02, "Pd1": -0.24, "Pd2": -0.33, "Pd3": -0.37}, "mean_basin_volumes_Å3": {"Fe": 10.2, "Ni": 11.0, "Pd": 14.9}}, "structure": {"cell": {"a": 6.208, "b": 2.625, "c": 8.766, "beta": 90.29}, "sites": [["Fe", "1a", 0, 0, 0], ["Ni", "1a", 0.0136, 0, 0.2903], ["Ni", "1a", 0.438, 0, 0.3333], ["Ni", "1a", 0.4722, 0, 0.9428], ["Ni", "1a", 0.929, 0, 0.6198], ["Ni", "1b", 0.1964, 0.5, 0.4822], ["Ni", "1b", 0.2713, 0.5, 0.1289], ["Ni", "1b", 0.7504, 0.5, 0.4316], ["Ni", "1b", 0.7632, 0.5, 0.8319], ["Pd", "1a", 0.5142, 0, 0.6288], ["Pd", "1b", 0.1917, 0.5, 0.7876], ["Pd", "1b", 0.6999, 0.5, 0.1424]], "relaxed_in": "r²SCAN", "starting_structure": "a calculated one from the Alexandria database"}, "ground_state": {"method": "r²SCAN", "program": "our DFT code", "energy_above_hull_meV_per_atom": 100, "magnetic_order": "ferromagnetic"}, "run_times": {"this_property": ["Our DFT code, r²SCAN single point with Bader charges (12 atoms, 600 k-points, spin-polarised): 6.0 min on 16 vCPUs (Intel Xeon)."]}}